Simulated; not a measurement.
{"formula": "Sr2GaMoO6", "space_group": "P2_1/c", "property": "refractive index and optical absorption", "method": {"name": "r²SCAN+U by independent particles, moved to HSE06's gap, without excitons, local fields, phonons or spin–orbit coupling", "program": "dft", "known_error": "We have no test on magnets, and in our tests on 54 other crystals with direct gaps over 1.2 eV, it missed the refractive index measured below the gap by 3% on average."}, "notes": ["Those differ slightly, which adds to the error of any difference between the runs, and can by itself fail a check.", "In a magnet one shift for all transitions is crude, and those within an ion's own shell, which colour many such crystals, are missing.", "The onsets share the error of HSE06's gap. In our one test on a magnet of a 4d or 5d metal HSE06's gap was about 2 eV wider than the measured one, and in 44 magnetic insulators of 3d metals it missed by 0.7 eV on average.", "Coordinates of k are in the reciprocal axes of the conventional cell.", "The remaining notes are on the crystal's structure and ground state.", "The crystal's structure is within 0.1 Å of space group C2/m.", "The gap in r²SCAN+U may be too narrow, but a U on Mo or W can also open a gap in a crystal that is really a metal.", "r²SCAN+U can choose the wrong magnetic order, or give one to a crystal that really has none.", "A U can give moments to a compound with one d electron that really has none, as it does the metal SrVO₃, and VO₂, whose ions really pair."], "caution": "Some of these results are doubtful; see the notes after them.", "structure": {"cell": {"a": 5.56, "b": 5.528, "c": 9.641, "beta": 125.19}, "sites": [["Sr", "4e", 0.249, 0.0004, 0.7496], ["Ga", "2a", 0, 0, 0], ["Mo", "2d", 0.5, 0, 0.5], ["O", "4e", 0.2235, 0.253, 0.4773], ["O", "4e", 0.2398, 0.7567, 0.4812], ["O", "4e", 0.2883, -0.0014, 0.2477]], "relaxed_in": "r²SCAN+U (U = 2.7 eV on Mo)", "starting_structure": "a calculated one from the Alexandria database"}, "values": {"refractive_index_at_long_wavelengths": 2.24, "electronic_permittivity": 5.0, "refractive_index_at_589_nm": 1.92, "refractive_index_at_589_nm_by_polarisation": {"nearly perpendicular to the ab plane": 1.79, "at 6° from a": 2.03, "along b": 2.01}, "birefringence_at_long_wavelengths": 0.011, "birefringence_at_589_nm": 0.238, "abbe_number": null, "onset_of_direct_absorption_at_1_per_μm_eV": 1.85, "onset_above_band_gap_eV": 0.37, "onset_of_direct_absorption_at_10_per_μm_eV": 1.99, "direct_absorption_at_589_nm_per_μm": 22, "efficiency_of_an_ideal_solar_cell_0.5_μm_thick_by_direct_absorption_percent": 13.2}, "ground_state": {"method": "r²SCAN+U", "program": "dft", "energy_above_hull_meV_per_atom": 15, "magnetic_order": "ferromagnetic"}, "notes_on_the_results": {"notes": ["Every transition is moved up by 0.48 eV, which makes the least direct gap 1.53 eV, as in HSE06. The band gap in HSE06 is 1.49 eV, and without phonons nothing is absorbed between the two.", "The transition across r²SCAN+U's least direct gap, at a point near k = (0, 0, 0.39), is forbidden or nearly so: its Kane energy 2|p|²/m is under 0.01 eV. The first transition at that point whose mean Kane energy is 1 eV or more lies 2.43 eV higher.", "Direct absorption that is under 1 per μm, but can still matter in a thick piece, begins at the least direct gap of 1.53 eV.", "The polarisations' onsets lie close together: their spread, from where one reaches 1 per μm to where all do, is 0.06 eV.", "Up to 9 eV, the mean ε₂, smoothed, has peaks of 3.3 at 2.1 eV and 4.6 at 4.7 eV.", "Light of 589 nm lies above the direct gap, so the index there is the real part of a complex one, which we haven't tested and which can change fast with the wavelength. The mean index doesn't rise from 656 nm to 486, where it is 2.69 and 2.14, so it has no Abbe number.", "Sunlight (AM1.5G) offers 29.5 mA/cm² above the band gap of 1.49 eV, of which a film 500 nm thick on a mirror, with no reflection at its front, absorbs 12.3. With only the radiative loss of a perfect absorber with that gap, a film's efficiency would be 13.2%.", "HSE06 can hold up moments and open a false gap in a compound of a 4d or 5d metal that is really a metal, as many ruthenates and molybdates are."]}, "run_times": {"this_property": ["HSE06 single point with band energies (20 atoms, 36 k-points, bands at 9 k-points, spin-polarised): 84 s on 16 vCPUs (AMD EPYC).", "PBEsol+U single point, 2 runs (20 atoms, 12 k-points, spin-polarised): 9 to 10 s each on 4 vCPUs (AMD EPYC).", "PBEsol+U search for the lowest filling of the orbitals (20 atoms, 12 k-points, spin-polarised, light settings): 2.4 min on 4 vCPUs (AMD EPYC).", "HSE06 single point with band energies (20 atoms, 36 k-points, bands at 9 k-points, spin-polarised): 5.5 min on 16 vCPUs (AMD EPYC).", "r²SCAN+U single point with independent-particle optics, 2 runs (20 atoms, 192 k-points, spin-polarised): 69 s (1 k-point for the optics, 56 empty bands) and 16 min (85 empty bands) on 16 vCPUs (AMD EPYC).", "Together these used 6.7 vCPU-hours."]}}